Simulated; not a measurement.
{"material": "Sn(100) on CoSi(110) (FeSi structure)", "family": "metal films on silicides and a germanide", "design": {"metal": "Sn(100)", "substrate": "CoSi(110)"}, "interface": "Sn(100) on CoSi(110) (FeSi structure)", "metal_structure": "β-tin", "model": "A clean film on a clean face, at 0 K. It is strained to a common cell with at least six of its atoms to a layer, and never to a smaller one or a multiple of that, even where the two lattices match, so it usually meets the face at many different sites. The work of adhesion is the work to part them, or twice the metal's surface energy if that is less. The contact angle follows from it by the Young–Dupré equation.", "method": "r²SCAN+rVV10 with PAW at 450 eV, in the DFT code. The learned potential PET-MAD searched for the face's reconstruction and the film's placing, and DFT relaxed the lowest that it found, with the ceramic's lower half held and the film's outer layers rigid. There is no dipole correction. Each material's crystal and surface energy, and an insulator's band edges, were calculated once beforehand, and aren't among this design's timed runs.", "check_against_measurements": {"summary": "No measurement of wetting was found for these crystals, so the values are unchecked. On insulating oxides and halides, the same method's changes were 0.73 J/m² off, against 0.84 for predicting none.", "properties": {}}, "caution": "Some of these results are doubtful; see the notes after them.", "work_of_adhesion_J_per_m2": 1.19, "work_to_part_J_per_m2": 1.5, "work_to_part_before_sides_relax_J_per_m2": 2.04, "work_to_part_by_PET_MAD_J_per_m2": 1.19, "contact_angle_degrees": 0, "metal_surface_energy_J_per_m2": 0.59, "ceramic_surface_energy_mean_of_both_faces_J_per_m2": 2.45, "first_layer_above_highest_ceramic_atom_angstrom": 1.62, "first_layer_to_nearest_ceramic_atom": {"Sn–Si": {"least_angstrom": 2.68, "mean_angstrom": 2.81}, "Sn–Co": {"least_angstrom": 2.62, "mean_angstrom": 2.88}}, "in_the_top_angstrom_of_a_cell_of_the_bare_face": "2 Si and 1 Co", "area_angstrom2": 81.2, "film_principal_strains": [0.0547, 0.0402], "angle_as_laid_between_film_shortest_in_plane_bond_and_face_shortest_repeat_degrees": 75.1, "k_mesh": [4, 2, 1], "crystals": ["CoSi is indexed in P213, with a = 4.376 Å, as DFT relaxed it. It started from the Crystallography Open Database's entry 1010036, which PET-MAD relaxed first."], "structure_relaxed_by_PET_MAD": {"cell_angstrom": [[-6.188, 0.0, 0.0], [0.0, -13.127, 0.0], [0.0, 0.0, 30.204]], "elements": ["Si", "Si", "Si", "Co", "Co", "Co", "Si", "Si", "Si", "Co", "Co", "Co", "Co", "Co", "Co", "Co", "Co", "Co", "Si", "Si", "Si", "Si", "Si", "Si", "Si", "Si", "Si", "Co", "Co", "Co", "Si", "Si", "Si", "Co", "Co", "Co", "Co", "Co", "Co", "Co", "Co", "Co", "Si", "Si", "Si", "Si", "Si", "Si", "Si", "Si", "Si", "Co", "Co", "Co", "Si", "Si", "Si", "Co", "Co", "Co", "Co", "Co", "Co", "Co", "Co", "Co", "Si", "Si", "Si", "Si", "Si", "Si", "Sn", "Sn", "Sn", "Sn", "Sn", "Sn", "Sn", "Sn", "Sn", "Sn", "Sn", "Sn", "Sn", "Sn", "Sn", "Sn", "Sn", "Sn", "Sn", "Sn", "Sn", "Sn", "Sn", "Sn", "Sn", "Sn", "Sn", "Sn", "Sn", "Sn", "Sn", "Sn"], "positions_angstrom": [[-2.959, -6.095, 5.5], [-2.959, -1.719, 5.5], [-2.959, -10.471, 5.5], [-2.418, -8.262, 6.094], [-2.418, -3.887, 6.094], [-2.418, -12.638, 6.094], [-0.535, -7.01, 6.042], [-0.535, -2.634, 6.042], [-0.535, -11.386, 6.042], [-0.067, -4.866, 6.728], [-0.067, -0.49, 6.728], [-0.067, -9.242, 6.728], [-4.607, -7.004, 6.892], [-4.607, -2.628, 6.892], [-4.607, -11.379, 6.892], [-2.205, -6.088, 7.656], [-2.205, -1.712, 7.656], [-2.205, -10.463, 7.656], [-4.101, -4.767, 7.426], [-4.101, -0.392, 7.426], [-4.101, -9.143, 7.426], [-1.541, -8.329, 8.167], [-1.541, -3.953, 8.167], [-1.541, -12.705, 8.167], [-6.16, -6.151, 8.536], [-6.16, -1.776, 8.536], [-6.16, -10.527, 8.536], [-5.522, -8.279, 9.136], [-5.522, -3.904, 9.136], [-5.522, -12.655, 9.136], [-3.682, -6.968, 9.112], [-3.682, -2.592, 9.112], [-3.682, -11.343, 9.112], [-3.094, -4.831, 9.768], [-3.094, -0.456, 9.768], [-3.094, -9.207, 9.768], [-1.538, -7.018, 10.045], [-1.538, -2.648, 10.032], [-1.535, -11.39, 10.029], [-5.304, -6.091, 10.684], [-5.296, -1.72, 10.655], [-5.293, -10.459, 10.677], [-0.968, -4.779, 10.687], [-0.96, -0.403, 10.657], [-0.96, -9.156, 10.673], [-4.655, -8.325, 11.264], [-4.665, -3.962, 11.241], [-4.642, -12.7, 11.245], [-3.09, -6.146, 11.649], [-3.096, -1.76, 11.614], [-3.084, -10.53, 11.633], [-2.434, -8.293, 12.187], [-2.448, -3.906, 12.186], [-2.419, -12.648, 12.174], [-0.562, -6.959, 12.314], [-0.567, -2.566, 12.285], [-0.537, -11.341, 12.281], [-0.05, -4.829, 12.956], [0.008, -0.438, 12.818], [-0.011, -9.21, 12.918], [-4.614, -7.031, 13.128], [-4.634, -2.661, 13.047], [-4.594, -11.408, 13.109], [-2.233, -6.062, 13.831], [-2.22, -1.662, 13.693], [-2.184, -10.497, 13.785], [-4.084, -4.788, 13.689], [-4.1, -0.419, 13.708], [-4.07, -9.19, 13.705], [-1.603, -8.289, 14.288], [-1.658, -3.797, 14.32], [-1.417, -12.687, 14.285], [-6.254, -13.519, 16.721], [-5.473, -16.189, 15.484], [-6.364, -19.251, 15.484], [-6.445, -23.357, 15.627], [-2.928, -14.32, 16.203], [-3.026, -17.7, 16.509], [-3.721, -20.574, 15.85], [-3.663, -24.474, 15.764], [-3.46, -12.027, 19.005], [-3.46, -15.368, 19.092], [-3.616, -18.858, 19.214], [-3.518, -21.938, 18.828], [-6.572, -11.886, 19.138], [-6.546, -15.838, 18.867], [-6.679, -18.869, 18.768], [-6.62, -22.057, 18.587], [-6.553, -13.176, 21.77], [-6.553, -16.458, 21.77], [-6.553, -19.74, 21.77], [-6.553, -23.021, 21.77], [-3.459, -13.996, 21.77], [-3.459, -17.278, 21.77], [-3.459, -20.56, 21.77], [-3.459, -23.842, 21.77], [-3.459, -11.535, 24.704], [-3.459, -14.817, 24.704], [-3.459, -18.099, 24.704], [-3.459, -21.38, 24.704], [-6.553, -12.356, 24.704], [-6.553, -15.637, 24.704], [-6.553, -18.919, 24.704], [-6.553, -22.201, 24.704]]}, "structure_relaxed_by_DFT": {"cell_angstrom": [[-6.188, 0.0, 0.0], [0.0, -13.127, 0.0], [0.0, 0.0, 30.204]], "elements": ["Si", "Si", "Si", "Co", "Co", "Co", "Si", "Si", "Si", "Co", "Co", "Co", "Co", "Co", "Co", "Co", "Co", "Co", "Si", "Si", "Si", "Si", "Si", "Si", "Si", "Si", "Si", "Co", "Co", "Co", "Si", "Si", "Si", "Co", "Co", "Co", "Co", "Co", "Co", "Co", "Co", "Co", "Si", "Si", "Si", "Si", "Si", "Si", "Si", "Si", "Si", "Co", "Co", "Co", "Si", "Si", "Si", "Co", "Co", "Co", "Co", "Co", "Co", "Co", "Co", "Co", "Si", "Si", "Si", "Si", "Si", "Si", "Sn", "Sn", "Sn", "Sn", "Sn", "Sn", "Sn", "Sn", "Sn", "Sn", "Sn", "Sn", "Sn", "Sn", "Sn", "Sn", "Sn", "Sn", "Sn", "Sn", "Sn", "Sn", "Sn", "Sn", "Sn", "Sn", "Sn", "Sn", "Sn", "Sn", "Sn", "Sn"], "positions_angstrom": [[-2.959, -6.095, 5.5], [-2.959, -1.719, 5.5], [-2.959, -10.471, 5.5], [-2.418, -8.262, 6.094], [-2.418, -3.887, 6.094], [-2.418, -12.638, 6.094], [-0.535, -7.01, 6.042], [-0.535, -2.634, 6.042], [-0.535, -11.386, 6.042], [-0.067, -4.866, 6.728], [-0.067, -0.49, 6.728], [-0.067, -9.242, 6.728], [-4.607, -7.004, 6.892], [-4.607, -2.628, 6.892], [-4.607, -11.379, 6.892], [-2.205, -6.088, 7.656], [-2.205, -1.712, 7.656], [-2.205, -10.463, 7.656], [-4.101, -4.767, 7.426], [-4.101, -0.392, 7.426], [-4.101, -9.143, 7.426], [-1.541, -8.329, 8.167], [-1.541, -3.953, 8.167], [-1.541, -12.705, 8.167], [-6.16, -6.151, 8.536], [-6.16, -1.776, 8.536], [-6.16, -10.527, 8.536], [-5.522, -8.279, 9.136], [-5.522, -3.904, 9.136], [-5.522, -12.655, 9.136], [-3.682, -6.968, 9.112], [-3.682, -2.592, 9.112], [-3.682, -11.343, 9.112], [-3.094, -4.831, 9.768], [-3.094, -0.456, 9.768], [-3.094, -9.207, 9.768], [-1.537, -7.01, 10.063], [-1.539, -2.646, 10.046], [-1.539, -11.384, 10.046], [-5.301, -6.094, 10.687], [-5.297, -1.716, 10.654], [-5.289, -10.46, 10.671], [-0.97, -4.779, 10.694], [-0.965, -0.401, 10.659], [-0.961, -9.153, 10.676], [-4.654, -8.326, 11.258], [-4.664, -3.964, 11.237], [-4.643, -12.701, 11.235], [-3.087, -6.152, 11.649], [-3.096, -1.767, 11.612], [-3.074, -10.53, 11.64], [-2.448, -8.301, 12.196], [-2.46, -3.911, 12.206], [-2.42, -12.652, 12.192], [-0.562, -6.963, 12.312], [-0.575, -2.569, 12.284], [-0.538, -11.337, 12.286], [-0.055, -4.831, 12.972], [0.001, -0.444, 12.825], [-0.003, -9.21, 12.916], [-4.605, -7.045, 13.131], [-4.64, -2.663, 13.041], [-4.584, -11.421, 13.084], [-2.235, -6.08, 13.856], [-2.231, -1.644, 13.695], [-2.17, -10.505, 13.835], [-4.094, -4.797, 13.67], [-4.123, -0.428, 13.696], [-4.071, -9.205, 13.695], [-1.591, -8.296, 14.279], [-1.677, -3.784, 14.335], [-1.406, -12.697, 14.301], [-6.279, -13.542, 16.695], [-5.49, -16.247, 15.474], [-6.384, -19.282, 15.518], [-6.498, -23.333, 15.702], [-2.973, -14.338, 16.206], [-3.039, -17.692, 16.508], [-3.743, -20.548, 15.816], [-3.747, -24.494, 15.743], [-3.427, -12.018, 18.878], [-3.515, -15.394, 19.051], [-3.688, -18.877, 19.151], [-3.538, -21.942, 18.692], [-6.533, -11.82, 19.079], [-6.609, -15.842, 18.782], [-6.76, -18.854, 18.676], [-6.652, -22.007, 18.533], [-6.552, -13.164, 21.687], [-6.552, -16.445, 21.687], [-6.552, -19.727, 21.687], [-6.552, -23.009, 21.687], [-3.458, -13.984, 21.687], [-3.458, -17.266, 21.687], [-3.458, -20.548, 21.687], [-3.458, -23.829, 21.687], [-3.458, -11.523, 24.62], [-3.458, -14.804, 24.62], [-3.458, -18.086, 24.62], [-3.458, -21.368, 24.62], [-6.552, -12.343, 24.62], [-6.552, -15.625, 24.62], [-6.552, -18.907, 24.62], [-6.552, -22.188, 24.62]]}, "work_of_adhesion_is_capped": "The calculated work to part is larger than the metal's own work of cohesion, so the work of adhesion is the latter. The work to part is the interface's, and a margin of under about 0.1 J/m² doesn't settle which would break first.", "notes_on_the_results": {"known_limit": "The work to part is the strained film's, while the metal's surface energy is the unstrained one. The contact angle, the cap on the work of adhesion and any interface energy therefore mix the two, and may be biased where the strain changes the film's area by over 5%, as it does in this cell. The size of that bias wasn't calculated. ", "warnings": ["The first layer's atoms have moved sideways against one another by 0.5 Å in rms, so that layer has turned or rearranged under the rest of the film, and the results are for that structure. In PET-MAD this placing takes 1.19 J/m² to part, against a median of 1.09 for all 16."]}, "run_times": ["search of a film's placings with PET-MAD (104 atoms): 108 s on 16 vCPUs (AMD EPYC).", "r²SCAN+rVV10 relaxation of a slab, 6 runs (32 to 104 atoms): 28 to 386 s each on 16 vCPUs (AMD EPYC, Intel Xeon)."]}